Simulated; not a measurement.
{"formula": "SrTiO3", "space_group": "P4mm", "property": "quasiparticle band gap", "method": {"name": "G₀W₀ from r²SCAN with the DFT code's correction for the incomplete basis, without phonons or spin–orbit coupling, but for the values that name the coupling", "program": "The DFT code, with the basis correction from", "known_error": "In our tests on 28 compounds of Ti, V or Cr, G₀W₀ from r²SCAN with the basis correction and the self-energy's diagonal alone missed 9 measured band gaps by 0.3 eV on average (by 6% in the median) and by 0.9 at worst, and was too wide in 7 and too narrow in 2. It lay from 0.27 eV below to 2.61 eV above the 19 measured optical gaps, which excitons can lower, and differed from them by 32% in the median. Spin–orbit coupling was included in 24 of those tests."}, "notes": ["For the gap with spin–orbit coupling, each band edge is moved as the coupling moves it in r²SCAN.", "Excitons absorb light below this gap: by some tens of meV in a covalent semiconductor, by up to several tenths of an eV in an oxide, and by 1 to 4 eV where molecular ions or separate groups, such as NO₂⁻ or VO₄³⁻, hold them."], "structure": {"cell": {"a": 3.904, "c": 3.922}, "sites": [["Sr", "1a", 0, 0, 0], ["Ti", "1b", 0.5, 0.5, 0.4965], ["O", "1b", 0.5, 0.5, 0.0161], ["O", "2c", 0.5, 0, 0.516]], "relaxed_in": "r²SCAN", "starting_structure": "a calculated one from the Open Quantum Materials Database"}, "values": {"band_gap_eV": 3.49, "gap_type": "indirect", "valence_top_at": "A", "conduction_bottom_at": "Γ", "least_direct_gap_eV": 3.97, "least_direct_gap_at": "Γ", "numerical_error_eV": 0.25, "quasiparticle_weight_at_valence_top": 0.74, "quasiparticle_weight_at_conduction_bottom": 0.75, "gap_between_the_same_states_in_r²SCAN_eV": 2.28, "gap_between_the_same_states_with_bare_exchange_eV": 14.4, "band_gap_with_spin_orbit_eV": 3.49, "least_direct_gap_with_spin_orbit_eV": 3.94}, "measured": ["The measured band gap is 3.25 eV, at an unstated temperature, for the crystal whose published structure has space group Pm-3m (quoted by Ricca and Aschauer, arXiv:2202.01073, 2022).", "The measured least direct gap is 3.77 eV, at 300 K, by spectroscopic ellipsometry, on a single crystal, for the crystal whose published structure has space group Pm-3m (Rössle et al., arXiv:1309.1245, 2013).", "A measured gap includes the effects of vibrations and of spin–orbit coupling, which usually narrow it, and an optical one is lower again by the exciton's binding. Where the gap is indirect, a value that isn't said to be direct or indirect may be the lowest direct gap.", "Measured on SrTiO3 (cubic perovskite): band gap 3.25 eV (indirect).", "Measured on SrTiO3 (Pm-3m): band gap 3.1 eV (powder, diffuse reflectance).", "Measured on SrTiO3 (perovskite): band gap 3.2 eV (approximate value).", "Measured on SrTiO3 (cubic perovskite, Pm-3m): smallest direct gap 3.77 eV (single crystal, 300 K, spectroscopic ellipsometry).", "Measured on SrTiO3 (cubic perovskite): smallest direct gap 3.75 eV (298 K, Gamma-Gamma).", "Measured on SrTiO3 (perovskite, Pm-3m): smallest direct gap 3.75 eV (ellipsometry)."], "ground_state": {"method": "r²SCAN", "program": "dft", "energy_above_hull_meV_per_atom": 0, "band_gap_eV": 2.28, "magnetic_order": "none"}, "notes_on_the_results": {"notes": ["On 128 k-points, with the screening and the empty bands cut off at 100 eV, G₀W₀'s gap is an unconverged 3.48 eV between the final edge states. Extrapolating the mesh, from 32 and 128 points, changes that by +0.01 eV. The DFT code's own correction for the incomplete basis, taken from two further runs on that finer mesh, one without it and one with it and with the program's own choice of bands and screening cutoff, changes it by −0.01 eV. The numerical error is about ±0.25 eV, mostly from the basis. The basis's share of that error isn't measured for this crystal, but is taken as 40% of the correction, and at least 0.25 eV.", "The compact d levels of Ti converge very slowly with the basis in GW, so where they form a band edge, the gap rests on the DFT code's correction for that basis, and may be off by a few tenths of an eV. Its accuracy isn't established for Ti, where the error may be larger.", "Spin–orbit coupling changes r²SCAN's gap by under 0.02 eV.", "As is usual, this G₀W₀ takes only the self-energy's diagonal, and linearises the quasiparticle equation. The weights Z are from the runs without the basis correction.", "The DFT code gives the quasiparticle levels and their correction for the basis, and our own scripts extrapolate them in k-points and interpolate them onto a denser mesh of k-points."]}, "run_times": {"this_property": ["G₀W₀@r²SCAN quasiparticle energies with their ground state, 2 runs (5 atoms, 156 bands, 100 eV screening cutoff): 10 s (32 k-points) and 23 s (128 k-points) on 4 vCPUs (AMD EPYC).", "r²SCAN single point with band energies (5 atoms, 128 k-points, bands at 14 k-points): 7 s on 4 vCPUs (AMD EPYC).", "G₀W₀@r²SCAN quasiparticle energies without the basis correction, with their ground state (5 atoms, 128 k-points, 156 bands, 100 eV screening cutoff): 23 s on 4 vCPUs (Intel Xeon).", "G₀W₀@r²SCAN quasiparticle energies with the basis correction, with their ground state (5 atoms, 128 k-points, 122 bands, 100 eV screening cutoff): 23 s on 4 vCPUs (Intel Xeon).", "r²SCAN+SOC single point with band energies (5 atoms, 128 k-points, with a search for the band edges over many further k-points): 11 s on 4 vCPUs (AMD EPYC).", "Together these used 6.5 vCPU-minutes."]}}